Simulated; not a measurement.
{"formula": "Y3Pt2ZnIn3", "space_group": "P-62m", "property": "orbital make-up of the electronic states", "method": {"name": "r²SCAN, with Löwdin's projections of the states", "program": "our DFT code", "known_error": "In our tests on 61 crystals, our DFT code and VASP agreed within 0.05 eV on a centre and 1 point on a share nine times in ten, but another choice of orbitals often changes a share by 10 to 60% of itself, and typically moves a centre by 0.1 eV, or by 0.3 for an early metal's d and 0.7 for a metal's p."}, "notes": ["Our DFT code projects the states on free atoms' orbitals, made orthogonal by Löwdin's method, and our own script averages over energy, so counts and shares are approximate.", "A shell's centre is the mean energy of the middle 80% of its filled states, over all its element's atoms, and its marks are the means around their 10% and 90% points. Its count includes its share of the bonds, so a formally empty shell has one too.", "In our tests against measurement (in arXiv:1505.05245 and arXiv:2007.11150), r²SCAN put the d states of Zn and Cd 1.6 to 3.2 eV too high.", "Energies are from the Fermi level, and states are counted down to −12 eV, or −17 for Y 4d, Zn 3d, In 5s and In 5p. A shell may have gaps between its marks, so its centre is a mean and needn't be a level. Weight in a distant band can pull a mark far out, and the centre too.", "Densities of states are of both spins, and are converged to about 5%, except beside narrow peaks and in dips. Those at the Fermi level are averaged over about 0.1 eV, so beside a steep edge they take in its tail.", "The rest of the states lies in shells that aren't named, such as most elements' outer s, or in no orbital, as between the atoms. Most metals' empty p shells aren't projected on, so their neighbours' counts and shares take in part of that weight.", "The d shell of Y is wide enough to take in part of the neighbours' states, so its weight in the filled states and at the Fermi level can be too high.", "These states are calculated without spin–orbit coupling, which would split In 5p and Pt 5d."], "structure": {"cell": {"a": 7.713, "c": 3.79}, "sites": [["Y", "3f", 0.4086, 0, 0], ["Pt", "2d", "1/3", "2/3", 0.5], ["Zn", "1a", 0, 0, 0], ["In", "3g", 0.739, 0, 0.5]], "relaxed_in": "r²SCAN", "starting_structure": "a guess, made by putting other elements into another crystal's structure, and relaxing or resizing it with learned potentials"}, "values": {"filled_shells": {"Y 4d": {"electrons_per_atom": 2.1, "centre_eV": -2.53, "lower_mark_eV": -5.7, "upper_mark_eV": -0.3}, "Pt 5d": {"electrons_per_atom": 9.0, "centre_eV": -3.32, "lower_mark_eV": -4.1, "upper_mark_eV": -2.2}, "Zn 3d": {"electrons_per_atom": 9.9, "centre_eV": -7.82, "lower_mark_eV": -8.0, "upper_mark_eV": -7.7}, "In 5s": {"electrons_per_atom": 1.2, "centre_eV": -5.93, "lower_mark_eV": -8.4, "upper_mark_eV": -2.0}, "In 5p": {"electrons_per_atom": 2.5, "centre_eV": -2.7, "lower_mark_eV": -6.3, "upper_mark_eV": -0.5}}, "states_at_the_fermi_level_per_eV_per_atom": 0.37, "mean_states_per_eV_per_atom_in_ranges_from_the_fermi_level": {"−1.5 to 0 eV": 0.49, "−0.3 to 0 eV": 0.5, "0 to 0.3 eV": 0.29, "0 to 1.5 eV": 0.38}, "shares_at_the_fermi_level_percent": {"Y 4d": 43, "In 5p": 28, "Pt 5d": 9, "In 5s": 3, "the rest": 16}, "states_at_the_fermi_level_per_eV_per_atom_of_its_element": {"Y 4d": 0.48, "Pt 5d": 0.15, "Zn 3d": 0.008, "In 5s": 0.038, "In 5p": 0.31}}, "ground_state": {"method": "r²SCAN", "program": "our DFT code", "energy_above_hull_meV_per_atom": 1, "magnetic_order": "none"}, "notes_on_the_results": {"notes": ["Within 1.5 eV of the Fermi level the density of states, per eV and atom and averaged over about 0.1 eV, is highest (0.77) at the upper end of that range. Within 1.5 eV of the Fermi level it is lowest (0.25) at +0.35 eV."]}, "run_times": {"this_property": ["Our DFT code, r²SCAN single point with density of states (9 atoms, 324 k-points, 1,700-point k-mesh for the density of states): 29 s on 16 vCPUs (AMD EPYC)."]}}